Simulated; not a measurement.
{"material": "amorphous Sc₀.₅Ti₀.₅O₁.₀₇N₀.₄₆ on In₂AsP", "family": "amorphous insulators on silicon, germanium and other cubic channels", "design": {"channel": "In2AsP", "host": "Ti", "guest": "Sc", "share": 0.5, "nitrogen": 0.3}, "what": "one periodic stack of amorphous Sc₀.₅Ti₀.₅O₁.₀₇N₀.₄₆ and In₂AsP(001), with two interfaces", "formula": "In48Sc31Ti31As20N31O74P20", "method": "A stack is periodic, with two abrupt interfaces on In₂AsP(001), and has no native oxide, interlayer, hydrogen or fixed charge. Both of the channel's faces end in In. The insulator has just enough extra anions to take the electrons of the faces' cut bonds. The channel is an unstrained, ordered cell of eight atoms, and not a random alloy. The insulator was melted and quenched between the faces by the learned potential PET-MAD, with every mass set to 25 u, under restraints that keep the channel whole, its back bonds free of anions, the anions apart and the film unpolarised. Then r²SCAN relaxed it for up to about eight steps at one k-point, with the channel's inner planes held, and lined up the two sides by the potentials at their atoms. The insulator's edges are medians over 6 cells of the glass alone, which PET-MAD quenched and r²SCAN relaxed. They are from PBE0 with 1/ε∞ of exact exchange, in one snapshot of PET-MAD's zero-point and 300 K vibrations. The channel's edges are HSE06's at r²SCAN's lattice, with the valence edge raised as spin–orbit coupling raises r²SCAN's. The code is our DFT code, but for the channel's lattice and spin–orbit shift and the glass's ε∞, which are VASP's.", "check_against_measurements": {"summary": "This method failed its check, against internal photoemission from one group on 12 channels and photoemission from seven groups on silicon. Between channels, a change in the insulator's conduction edge over the channel's valence edge was 0.68 eV off (root mean square), where 0.5 was allowed and predicting no change gives 0.70. A change of insulator was 0.69 eV off for electrons, against 0.64, and 0.87 for holes, against 0.92. Without silica, both were about twice as far off as predicting no change. Against internal photoemission, the conduction edges of insulators other than silica lay 0.5 eV too low on silicon, on average, and 0.5 eV too high on germanium. Barriers for holes were 0.7 eV too high on average, and Al₂O₃'s and HfO₂'s on silicon 0.9 to 2.3 eV too high. Nine of the alloy channels weren't compared, SiGe among them. The channel's gap, which the barrier for electrons subtracts, is unchecked, as are the density, the permittivity and the bonds.", "properties": {}}, "caveats": ["The potential feels no long-range field, and it sets where the ions near the interface end up, and so the interface's dipole. Melting eight pairs again in r²SCAN moved their mean barriers by up to 0.7 eV, and the standard errors leave that out.", "A stack has a gap if r²SCAN gives it over 0.3 eV at its one k-point. The others are averaged in, and the mean is unsound if they are the majority.", "By our own rule, a cell is partly crystallised if its cations' strongest Bragg peak is over half a perfect crystal's. Glassy ones have 0.15 to 0.4 of it, and some lie between.", "The hybrid's gaps of these glasses can miss those of real films by about 2 eV either way. Silica's is 9.9 eV against a measured 8.9 (Afanas'ev and Stesmans, 2000)."], "this_stack": {"electron_barrier_ev": 1.546, "hole_barrier_ev": 1.399, "r2scan_gap_at_one_k_point_ev": 1.398}, "mean_of_all_stacks": {"electron_barrier_ev": 1.579, "hole_barrier_ev": 1.369, "percent_with_a_gap": 90.0}, "partly_crystallised": false, "strongest_bragg_peak_of_the_cations": 0.203, "mean_atom_of_the_channel_faces": {"bonds_to_insulator_anions": 2.062, "bonds_to_insulator_cations": 0.312, "bonds_along_the_face": 0.0, "share_with_under_four_bonds": 0.062}, "largest_force_left_ev_angstrom": 0.426, "quench_ps": 14.4, "structure_from_learned_potential": {"lattice_angstrom": [[12.012, 0.0, 0.0], [0.0, 12.012, 0.0], [0.0, 0.0, 32.501]], "sites_fractional": [["In", 0.9852, 0.0137, 0.4594], ["In", 0.2615, 0.2879, 0.4649], ["In", 0.9715, 0.5008, 0.4757], ["In", 0.2533, 0.7648, 0.4578], ["In", 0.5197, 0.0251, 0.4753], ["In", 0.7559, 0.2534, 0.4653], ["In", 0.509, 0.5023, 0.4595], ["In", 0.7294, 0.7557, 0.4563], ["P", 0.116, 0.39, 0.4202], ["As", 0.3767, 0.1336, 0.4247], ["P", 0.1164, 0.8844, 0.4178], ["As", 0.3785, 0.631, 0.4142], ["P", 0.6291, 0.3719, 0.416], ["As", 0.8728, 0.1377, 0.4103], ["P", 0.6075, 0.8876, 0.4167], ["As", 0.8766, 0.6296, 0.4177], ["In", 0.0134, 0.2596, 0.3691], ["In", 0.2505, 0.0081, 0.3723], ["In", 0.0044, 0.7504, 0.3696], ["In", 0.2443, 0.501, 0.3707], ["In", 0.5036, 0.2482, 0.3711], ["In", 0.7418, 0.9992, 0.3699], ["In", 0.5061, 0.754, 0.3684], ["In", 0.7484, 0.5012, 0.3705], ["P", 0.125, 0.125, 0.3234], ["As", 0.375, 0.375, 0.3234], ["P", 0.125, 0.625, 0.3234], ["As", 0.375, 0.875, 0.3234], ["P", 0.625, 0.125, 0.3234], ["As", 0.875, 0.375, 0.3234], ["P", 0.625, 0.625, 0.3234], ["As", 0.875, 0.875, 0.3234], ["In", 0.004, 0.0, 0.2772], ["In", 0.246, 0.25, 0.2772], ["In", 0.004, 0.5, 0.2772], ["In", 0.246, 0.75, 0.2772], ["In", 0.504, 0.0, 0.2772], ["In", 0.746, 0.25, 0.2772], ["In", 0.504, 0.5, 0.2772], ["In", 0.746, 0.75, 0.2772], ["P", 0.125, 0.375, 0.231], ["As", 0.375, 0.125, 0.231], ["P", 0.125, 0.875, 0.231], ["As", 0.375, 0.625, 0.231], ["P", 0.625, 0.375, 0.231], ["As", 0.875, 0.125, 0.231], ["P", 0.625, 0.875, 0.231], ["As", 0.875, 0.625, 0.231], ["In", 0.004, 0.25, 0.1848], ["In", 0.246, 0.0, 0.1848], ["In", 0.004, 0.75, 0.1848], ["In", 0.246, 0.5, 0.1848], ["In", 0.504, 0.25, 0.1848], ["In", 0.746, 0.0, 0.1848], ["In", 0.504, 0.75, 0.1848], ["In", 0.746, 0.5, 0.1848], ["P", 0.125, 0.125, 0.1386], ["As", 0.375, 0.375, 0.1386], ["P", 0.125, 0.625, 0.1386], ["As", 0.375, 0.875, 0.1386], ["P", 0.625, 0.125, 0.1386], ["As", 0.875, 0.375, 0.1386], ["P", 0.625, 0.625, 0.1386], ["As", 0.875, 0.875, 0.1386], ["In", 0.0088, 0.9937, 0.09], ["In", 0.2444, 0.2497, 0.093], ["In", 0.0058, 0.4992, 0.0907], ["In", 0.2452, 0.7515, 0.0907], ["In", 0.5025, 0.001, 0.093], ["In", 0.75, 0.2464, 0.0948], ["In", 0.4963, 0.513, 0.0941], ["In", 0.7454, 0.7536, 0.0899], ["P", 0.1327, 0.3728, 0.0446], ["As", 0.38, 0.1329, 0.0476], ["P", 0.1343, 0.8781, 0.0388], ["As", 0.3678, 0.6231, 0.0427], ["P", 0.6367, 0.3921, 0.0563], ["As", 0.8689, 0.1178, 0.045], ["P", 0.6169, 0.8789, 0.0413], ["As", 0.8788, 0.6296, 0.0424], ["In", 0.9963, 0.2528, 0.0039], ["In", 0.2823, 0.997, 0.9952], ["In", 0.046, 0.7106, 0.9982], ["In", 0.2608, 0.4794, 0.9907], ["In", 0.4997, 0.2935, 0.0123], ["In", 0.6857, 0.055, 0.0047], ["In", 0.4702, 0.7704, 0.9968], ["In", 0.7702, 0.4717, 0.0024], ["Ti", 0.4432, 0.3857, 0.545], ["O", 0.6666, 0.1523, 0.7546], ["O", 0.7193, 0.6488, 0.6606], ["O", 0.4744, 0.77, 0.721], ["Sc", 0.896, 0.2311, 0.6315], ["N", 0.3098, 0.4818, 0.5712], ["O", 0.295, 0.9622, 0.8708], ["O", 0.6868, 0.0228, 0.5683], ["Sc", 0.144, 0.0728, 0.7285], ["O", 0.3554, 0.1179, 0.6096], ["O", 0.198, 0.4575, 0.6532], ["O", 0.6473, 0.2219, 0.6034], ["Ti", 0.7413, 0.8901, 0.7884], ["Sc", 0.9997, 0.2773, 0.5299], ["Ti", 0.0124, 0.5265, 0.7481], ["Ti", 0.7744, 0.0184, 0.5217], ["Ti", 0.2734, 0.1906, 0.5643], ["O", 0.5183, 0.4614, 0.7629], ["N", 0.651, 0.999, 0.8188], ["O", 0.1851, 0.2624, 0.6035], ["O", 0.6499, 0.7606, 0.8065], ["Sc", 0.7045, 0.8047, 0.6978], ["O", 0.1006, 0.4488, 0.5259], ["O", 0.2968, 0.6041, 0.7501], ["N", 0.7863, 0.9353, 0.6679], ["O", 0.9564, 0.4439, 0.8606], ["O", 0.4602, 0.6564, 0.8093], ["O", 0.7388, 0.117, 0.91], ["N", 0.6179, 0.1934, 0.9778], ["Sc", 0.2546, 0.9842, 0.8087], ["N", 0.3153, 0.2502, 0.8806], ["O", 0.2471, 0.1583, 0.8012], ["Ti", 0.8369, 0.7589, 0.5472], ["Ti", 0.6065, 0.327, 0.6369], ["O", 0.3493, 0.8939, 0.6704], ["N", 0.2484, 0.6924, 0.6561], ["Ti", 0.3924, 0.9139, 0.7315], ["N", 0.4039, 0.3819, 0.9656], ["N", 0.0139, 0.2001, 0.9414], ["O", 0.7962, 0.7762, 0.7486], ["O", 0.954, 0.8349, 0.5707], ["O", 0.5776, 0.4186, 0.5182], ["N", 0.1079, 0.1067, 0.8715], ["N", 0.7889, 0.8574, 0.5065], ["Sc", 0.0487, 0.9842, 0.5586], ["Sc", 0.9637, 0.9578, 0.8207], ["N", 0.108, 0.4706, 0.7895], ["Ti", 0.2605, 0.5666, 0.691], ["O", 0.9711, 0.736, 0.9388], ["O", 0.8496, 0.8362, 0.8275], ["Ti", 0.4128, 0.9288, 0.9058], ["O", 0.6703, 0.4202, 0.9524], ["O", 0.0722, 0.0443, 0.7838], ["Sc", 0.4428, 0.7422, 0.6595], ["O", 0.173, 0.8107, 0.9139], ["Sc", 0.459, 0.3923, 0.7062], ["Ti", 0.2435, 0.5098, 0.5192], ["Sc", 0.5243, 0.4918, 0.935], ["N", 0.8597, 0.3753, 0.5027], ["O", 0.6486, 0.9348, 0.7397], ["Ti", 0.4146, 0.5261, 0.6165], ["Sc", 0.5086, 0.5099, 0.8345], ["Sc", 0.914, 0.106, 0.8997], ["O", 0.451, 0.0057, 0.5367], ["O", 0.7047, 0.2337, 0.8339], ["O", 0.04, 0.0262, 0.6874], ["N", 0.9134, 0.4303, 0.721], ["O", 0.6112, 0.5834, 0.8798], ["O", 0.085, 0.2386, 0.7431], ["O", 0.2442, 0.1507, 0.6839], ["Sc", 0.787, 0.5033, 0.6818], ["O", 0.9379, 0.6021, 0.7901], ["Ti", 0.1612, 0.1978, 0.9132], ["O", 0.9069, 0.116, 0.8369], ["N", 0.2911, 0.3928, 0.7261], ["O", 0.5398, 0.0439, 0.6365], ["Ti", 0.8977, 0.7932, 0.8913], ["Sc", 0.1837, 0.3084, 0.689], ["O", 0.7761, 0.3901, 0.6304], ["Sc", 0.46, 0.6213, 0.7469], ["O", 0.9112, 0.3957, 0.9789], ["N", 0.9642, 0.9354, 0.8909], ["Ti", 0.0367, 0.5516, 0.8365], ["O", 0.03, 0.2633, 0.6662], ["N", 0.512, 0.4194, 0.6037], ["O", 0.5646, 0.2745, 0.8991], ["O", 0.1514, 0.8618, 0.5325], ["O", 0.8344, 0.1978, 0.6922], ["N", 0.3473, 0.3994, 0.8185], ["N", 0.1482, 0.5975, 0.9614], ["O", 0.4873, 0.1545, 0.8151], ["O", 0.3279, 0.8361, 0.5887], ["Ti", 0.7857, 0.1539, 0.7968], ["N", 0.3548, 0.4305, 0.4912], ["Ti", 0.1107, 0.6741, 0.9126], ["Sc", 0.2741, 0.4271, 0.8786], ["Sc", 0.679, 0.4128, 0.7568], ["O", 0.5029, 0.6509, 0.6063], ["O", 0.5518, 0.6605, 0.9535], ["Sc", 0.7202, 0.4982, 0.5182], ["N", 0.4332, 0.9177, 0.7901], ["O", 0.9699, 0.3551, 0.5856], ["O", 0.5885, 0.8127, 0.6495], ["O", 0.6522, 0.609, 0.4805], ["N", 0.422, 0.5531, 0.6798], ["N", 0.9679, 0.0908, 0.6077], ["Sc", 0.7747, 0.6473, 0.787], ["Ti", 0.242, 0.8437, 0.6347], ["O", 0.1678, 0.2415, 0.5184], ["O", 0.7242, 0.7992, 0.5877], ["O", 0.8425, 0.01, 0.7695], ["N", 0.8735, 0.2749, 0.7818], ["Ti", 0.1304, 0.9389, 0.884], ["O", 0.643, 0.3949, 0.6942], ["Ti", 0.3101, 0.9228, 0.5407], ["N", 0.4784, 0.2568, 0.6673], ["O", 0.3514, 0.8692, 0.4913], ["Sc", 0.7636, 0.0523, 0.7137], ["O", 0.1017, 0.6113, 0.5937], ["O", 0.1388, 0.3577, 0.9087], ["Ti", 0.4205, 0.1175, 0.6628], ["O", 0.7229, 0.5631, 0.7389], ["O", 0.4529, 0.0492, 0.7211], ["Ti", 0.9375, 0.279, 0.7251], ["O", 0.7071, 0.477, 0.8148], ["O", 0.0944, 0.594, 0.7069], ["Ti", 0.6119, 0.7159, 0.9041], ["Sc", 0.066, 0.1881, 0.8094], ["Sc", 0.12, 0.115, 0.6367], ["N", 0.4145, 0.239, 0.5455], ["Ti", 0.0573, 0.6418, 0.6496], ["Sc", 0.5241, 0.1166, 0.5775], ["Sc", 0.9539, 0.9358, 0.6465], ["N", 0.7574, 0.5851, 0.5725], ["N", 0.5068, 0.8183, 0.8794], ["Ti", 0.6637, 0.6728, 0.6093], ["N", 0.6807, 0.1018, 0.4887], ["N", 0.94, 0.0778, 0.5179], ["O", 0.4854, 0.0639, 0.9052], ["N", 0.9276, 0.5491, 0.6418], ["O", 0.1224, 0.8882, 0.8321], ["Ti", 0.5087, 0.8045, 0.8214], ["O", 0.2162, 0.0504, 0.5511], ["N", 0.3896, 0.8924, 0.9613], ["Sc", 0.4157, 0.2122, 0.9283], ["O", 0.9378, 0.6536, 0.5203], ["O", 0.1988, 0.6516, 0.5038], ["O", 0.8254, 0.3114, 0.9], ["Sc", 0.0806, 0.7152, 0.5454], ["O", 0.1651, 0.5675, 0.87], ["Sc", 0.1405, 0.4319, 0.5958], ["Sc", 0.668, 0.9406, 0.6212], ["Sc", 0.6083, 0.1165, 0.8659], ["Ti", 0.2622, 0.4625, 0.7748], ["Ti", 0.8679, 0.4803, 0.5986], ["Ti", 0.6878, 0.2632, 0.9312], ["Ti", 0.5551, 0.0495, 0.7774], ["Sc", 0.9717, 0.3684, 0.9222], ["O", 0.2647, 0.127, 0.9496], ["O", 0.1327, 0.9441, 0.6201], ["O", 0.9881, 0.6804, 0.8664], ["O", 0.248, 0.9447, 0.7461], ["O", 0.4202, 0.4997, 0.8875], ["O", 0.7514, 0.7757, 0.907], ["Sc", 0.8113, 0.366, 0.8404], ["O", 0.0071, 0.7758, 0.6557], ["Ti", 0.3575, 0.2405, 0.8265]]}, "structure_after_r2scan": {"lattice_angstrom": [[12.012, 0.0, 0.0], [0.0, 12.012, 0.0], [0.0, 0.0, 32.501]], "sites_fractional": [["In", 0.993, 0.0094, 0.4571], ["In", 0.2657, 0.2714, 0.4628], ["In", 0.9695, 0.4606, 0.4703], ["In", 0.2319, 0.7609, 0.4701], ["In", 0.5359, 0.0121, 0.4742], ["In", 0.7496, 0.2526, 0.4672], ["In", 0.5056, 0.4951, 0.4612], ["In", 0.734, 0.7437, 0.458], ["P", 0.1198, 0.3759, 0.4187], ["As", 0.3862, 0.1209, 0.4241], ["P", 0.121, 0.8784, 0.4178], ["As", 0.368, 0.632, 0.4204], ["P", 0.6251, 0.3691, 0.4155], ["As", 0.8671, 0.1338, 0.4119], ["P", 0.6136, 0.8772, 0.4171], ["As", 0.8824, 0.6198, 0.419], ["In", 0.0068, 0.252, 0.369], ["In", 0.2517, 0.0042, 0.3724], ["In", 0.0027, 0.747, 0.3703], ["In", 0.2462, 0.5031, 0.3723], ["In", 0.5025, 0.246, 0.3708], ["In", 0.7409, 0.9966, 0.3699], ["In", 0.4971, 0.7459, 0.3709], ["In", 0.7468, 0.5, 0.3713], ["P", 0.125, 0.125, 0.3234], ["As", 0.375, 0.375, 0.3234], ["P", 0.125, 0.625, 0.3234], ["As", 0.375, 0.875, 0.3234], ["P", 0.625, 0.125, 0.3234], ["As", 0.875, 0.375, 0.3234], ["P", 0.625, 0.625, 0.3234], ["As", 0.875, 0.875, 0.3234], ["In", 0.004, 0.0, 0.2772], ["In", 0.246, 0.25, 0.2772], ["In", 0.004, 0.5, 0.2772], ["In", 0.246, 0.75, 0.2772], ["In", 0.504, 0.0, 0.2772], ["In", 0.746, 0.25, 0.2772], ["In", 0.504, 0.5, 0.2772], ["In", 0.746, 0.75, 0.2772], ["P", 0.125, 0.375, 0.231], ["As", 0.375, 0.125, 0.231], ["P", 0.125, 0.875, 0.231], ["As", 0.375, 0.625, 0.231], ["P", 0.625, 0.375, 0.231], ["As", 0.875, 0.125, 0.231], ["P", 0.625, 0.875, 0.231], ["As", 0.875, 0.625, 0.231], ["In", 0.004, 0.25, 0.1848], ["In", 0.246, 0.0, 0.1848], ["In", 0.004, 0.75, 0.1848], ["In", 0.246, 0.5, 0.1848], ["In", 0.504, 0.25, 0.1848], ["In", 0.746, 0.0, 0.1848], ["In", 0.504, 0.75, 0.1848], ["In", 0.746, 0.5, 0.1848], ["P", 0.125, 0.125, 0.1386], ["As", 0.375, 0.375, 0.1386], ["P", 0.125, 0.625, 0.1386], ["As", 0.375, 0.875, 0.1386], ["P", 0.625, 0.125, 0.1386], ["As", 0.875, 0.375, 0.1386], ["P", 0.625, 0.625, 0.1386], ["As", 0.875, 0.875, 0.1386], ["In", 0.0039, 0.9963, 0.089], ["In", 0.2441, 0.2483, 0.0932], ["In", 0.0051, 0.4979, 0.0904], ["In", 0.2447, 0.751, 0.0907], ["In", 0.5076, 0.9985, 0.0912], ["In", 0.751, 0.2426, 0.0935], ["In", 0.4967, 0.5124, 0.094], ["In", 0.7453, 0.7539, 0.0885], ["P", 0.1286, 0.3677, 0.0444], ["As", 0.3754, 0.126, 0.0482], ["P", 0.1296, 0.8739, 0.0389], ["As", 0.364, 0.6179, 0.0429], ["P", 0.6344, 0.3889, 0.0557], ["As", 0.8566, 0.1089, 0.0416], ["P", 0.6218, 0.8803, 0.0374], ["As", 0.8756, 0.6233, 0.0413], ["In", 0.9909, 0.2444, 0.0046], ["In", 0.28, 0.9858, 0.9961], ["In", 0.0433, 0.7049, 0.998], ["In", 0.2571, 0.4721, 0.9913], ["In", 0.4919, 0.2887, 0.0143], ["In", 0.6891, 0.0445, 0.9869], ["In", 0.4717, 0.7642, 0.9984], ["In", 0.7675, 0.4637, 0.001], ["Ti", 0.4488, 0.3655, 0.5463], ["O", 0.6553, 0.134, 0.7548], ["O", 0.6943, 0.6346, 0.6653], ["O", 0.4653, 0.7575, 0.7162], ["Sc", 0.8899, 0.2213, 0.6304], ["N", 0.3137, 0.4571, 0.5737], ["O", 0.2886, 0.9449, 0.8704], ["O", 0.7202, 0.0133, 0.5716], ["Sc", 0.1283, 0.0508, 0.7268], ["O", 0.3072, 0.1084, 0.6157], ["O", 0.1812, 0.4343, 0.6564], ["O", 0.6761, 0.2108, 0.608], ["Ti", 0.7362, 0.8765, 0.7859], ["Sc", 0.0322, 0.2368, 0.5404], ["Ti", 0.0158, 0.5165, 0.7483], ["Ti", 0.7901, 0.0146, 0.5222], ["Ti", 0.2822, 0.1586, 0.561], ["O", 0.5071, 0.4494, 0.7613], ["N", 0.6511, 0.9836, 0.8185], ["O", 0.1574, 0.2359, 0.5866], ["O", 0.6442, 0.749, 0.8044], ["Sc", 0.685, 0.7951, 0.6963], ["O", 0.109, 0.4063, 0.528], ["O", 0.2946, 0.588, 0.748], ["N", 0.7775, 0.9228, 0.6656], ["O", 0.9446, 0.4218, 0.8594], ["O", 0.4546, 0.6425, 0.8071], ["O", 0.7354, 0.0856, 0.9216], ["N", 0.5952, 0.1884, 0.9751], ["Sc", 0.2485, 0.9663, 0.8076], ["N", 0.315, 0.2356, 0.8832], ["O", 0.2463, 0.142, 0.8043], ["Ti", 0.8316, 0.7622, 0.5484], ["Ti", 0.6149, 0.3161, 0.6392], ["O", 0.3182, 0.8715, 0.6718], ["N", 0.2443, 0.6627, 0.6509], ["Ti", 0.3843, 0.8994, 0.7282], ["N", 0.3992, 0.3768, 0.9661], ["N", 0.0112, 0.1846, 0.9428], ["O", 0.7884, 0.7613, 0.7448], ["O", 0.9468, 0.8344, 0.5737], ["O", 0.5778, 0.4053, 0.5174], ["N", 0.1044, 0.0898, 0.8742], ["N", 0.7885, 0.8586, 0.5056], ["Sc", 0.064, 0.9603, 0.554], ["Sc", 0.959, 0.9409, 0.8194], ["N", 0.1086, 0.4551, 0.7894], ["Ti", 0.2559, 0.546, 0.6891], ["O", 0.965, 0.7249, 0.9391], ["O", 0.8474, 0.8134, 0.8229], ["Ti", 0.4038, 0.9109, 0.9062], ["O", 0.6659, 0.4099, 0.9502], ["O", 0.0763, 0.0236, 0.7857], ["Sc", 0.4254, 0.7352, 0.6532], ["O", 0.1652, 0.7963, 0.9147], ["Sc", 0.4525, 0.372, 0.7065], ["Ti", 0.2428, 0.4808, 0.5223], ["Sc", 0.5169, 0.4871, 0.9356], ["N", 0.8456, 0.372, 0.502], ["O", 0.6422, 0.9209, 0.7394], ["Ti", 0.42, 0.5058, 0.6171], ["Sc", 0.505, 0.4935, 0.8337], ["Sc", 0.9113, 0.0954, 0.8996], ["O", 0.4876, 0.9805, 0.5384], ["O", 0.7068, 0.1957, 0.8412], ["O", 0.0358, 0.0043, 0.6822], ["N", 0.9286, 0.415, 0.7191], ["O", 0.6069, 0.5791, 0.8795], ["O", 0.0572, 0.2156, 0.7475], ["O", 0.2228, 0.1473, 0.6892], ["Sc", 0.7816, 0.4962, 0.687], ["O", 0.9401, 0.5887, 0.7909], ["Ti", 0.1585, 0.1833, 0.9153], ["O", 0.9104, 0.1078, 0.834], ["N", 0.2867, 0.3732, 0.7283], ["O", 0.5273, 0.0391, 0.6228], ["Ti", 0.8923, 0.7775, 0.8915], ["Sc", 0.1544, 0.2961, 0.699], ["O", 0.7809, 0.388, 0.636], ["Sc", 0.4557, 0.6086, 0.7439], ["O", 0.9067, 0.3865, 0.9772], ["N", 0.9558, 0.921, 0.8884], ["Ti", 0.0309, 0.5308, 0.8373], ["O", 0.033, 0.2472, 0.6607], ["N", 0.5238, 0.404, 0.6028], ["O", 0.561, 0.2549, 0.8972], ["O", 0.1357, 0.828, 0.5256], ["O", 0.8316, 0.1833, 0.6926], ["N", 0.3466, 0.3817, 0.8203], ["N", 0.1415, 0.5865, 0.9618], ["O", 0.4858, 0.1326, 0.8184], ["O", 0.3275, 0.8159, 0.5939], ["Ti", 0.7732, 0.1341, 0.7973], ["N", 0.3562, 0.4079, 0.493], ["Ti", 0.1031, 0.6582, 0.9131], ["Sc", 0.2735, 0.4117, 0.8799], ["Sc", 0.6684, 0.3895, 0.7604], ["O", 0.4985, 0.6357, 0.605], ["O", 0.5472, 0.6525, 0.9539], ["Sc", 0.7205, 0.4904, 0.5203], ["N", 0.4312, 0.903, 0.7875], ["O", 0.9633, 0.3503, 0.5891], ["O", 0.5731, 0.8076, 0.6475], ["O", 0.6507, 0.6021, 0.4821], ["N", 0.4183, 0.5282, 0.6783], ["N", 0.968, 0.0862, 0.6028], ["Sc", 0.7827, 0.6486, 0.7872], ["Ti", 0.2138, 0.8231, 0.6351], ["O", 0.1787, 0.1971, 0.5117], ["O", 0.7118, 0.7834, 0.5866], ["O", 0.8389, 0.9967, 0.7684], ["N", 0.8242, 0.2767, 0.7801], ["Ti", 0.1243, 0.9211, 0.8838], ["O", 0.6391, 0.3791, 0.6965], ["Ti", 0.3552, 0.9022, 0.5461], ["N", 0.4839, 0.24, 0.6646], ["O", 0.3668, 0.8312, 0.4987], ["Sc", 0.7597, 0.039, 0.7119], ["O", 0.0748, 0.5726, 0.5934], ["O", 0.1332, 0.3405, 0.9076], ["Ti", 0.4208, 0.1047, 0.6574], ["O", 0.7337, 0.5349, 0.7472], ["O", 0.4473, 0.0292, 0.7124], ["Ti", 0.915, 0.2675, 0.7307], ["O", 0.666, 0.4305, 0.8219], ["O", 0.0946, 0.5886, 0.7073], ["Ti", 0.6062, 0.7081, 0.9045], ["Sc", 0.0741, 0.166, 0.8134], ["Sc", 0.1244, 0.1112, 0.6354], ["N", 0.4263, 0.2146, 0.5495], ["Ti", 0.0577, 0.6258, 0.6496], ["Sc", 0.5749, 0.1155, 0.5678], ["Sc", 0.9506, 0.9308, 0.6374], ["N", 0.7535, 0.567, 0.5775], ["N", 0.5009, 0.8072, 0.8781], ["Ti", 0.657, 0.6549, 0.6108], ["N", 0.6777, 0.107, 0.4979], ["N", 0.9522, 0.0642, 0.5168], ["O", 0.4791, 0.0447, 0.908], ["N", 0.9135, 0.5639, 0.6492], ["O", 0.1164, 0.8691, 0.8323], ["Ti", 0.5014, 0.7868, 0.8198], ["O", 0.2495, 0.014, 0.5435], ["N", 0.3811, 0.8766, 0.9615], ["Sc", 0.4175, 0.1968, 0.9314], ["O", 0.9182, 0.6507, 0.5231], ["O", 0.1847, 0.6179, 0.5061], ["O", 0.8229, 0.2786, 0.9016], ["Sc", 0.0672, 0.6861, 0.5453], ["O", 0.1583, 0.5504, 0.8711], ["Sc", 0.1316, 0.4051, 0.5986], ["Sc", 0.6601, 0.926, 0.6192], ["Sc", 0.6022, 0.088, 0.8689], ["Ti", 0.2654, 0.4488, 0.7755], ["Ti", 0.8724, 0.4811, 0.6046], ["Ti", 0.6766, 0.2567, 0.9321], ["Ti", 0.5494, 0.0303, 0.7789], ["Sc", 0.9668, 0.3508, 0.9214], ["O", 0.2637, 0.1163, 0.9516], ["O", 0.1336, 0.9418, 0.6116], ["O", 0.9784, 0.6582, 0.8678], ["O", 0.2428, 0.9333, 0.7458], ["O", 0.4171, 0.4889, 0.8878], ["O", 0.7459, 0.7694, 0.9068], ["Sc", 0.7935, 0.3424, 0.8429], ["O", 0.0516, 0.7749, 0.6464], ["Ti", 0.358, 0.2233, 0.8296]]}, "definitions": "The barrier for holes is the channel's valence edge less the insulator's, and that for electrons is the insulator's conduction edge less the channel's. By our own rule, the glass's valence edge passes over one filled level for every 20 anions, which in oxides usually puts it 0.2 to 0.7 eV under the highest, and with nitrogen can put it further. Its conduction edge passes over up to as many empty levels that are spread over fewer than ten atoms.", "run_times": ["r²SCAN and HSE06 on the channel's crystal in our DFT code (8 atoms): 118 s on 16 vCPUs (AMD EPYC).", "melt, quench and vibrations of the glass with PET-MAD, 6 runs (106 atoms): 1,530 to 4,937 s each on 4 vCPUs (AMD EPYC).", "r²SCAN relaxation of the glass in our DFT code, 6 runs (106 atoms): 172 to 680 s each on 16 vCPUs (AMD EPYC, Intel Xeon).", "levels of the glass in our DFT code, once with HSE06 and twice with dielectric-dependent PBE0, 6 runs (106 atoms): 257 to 718 s each on 16 vCPUs (AMD EPYC, Intel Xeon).", "melt and quench of the insulator on the channel with PET-MAD, 10 runs (255 atoms): 918 to 1,456 s each on 16 vCPUs (AMD EPYC).", "r²SCAN relaxation of the stack in our DFT code, 10 runs (255 atoms): 336 to 811 s each on 16 vCPUs (AMD EPYC, Intel Xeon)."]}